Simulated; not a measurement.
{"formula": "Y3ScSn2", "space_group": "Ibam", "property": "relaxed structure and formation energy", "method": {"name": "r²SCAN", "program": "dft", "known_error": "On alloys and other crystals with few anions or none in our tests, it missed measured formation enthalpies by 0.05 eV per atom and volumes by 1.5% on average. Its competing phases and elements may have used any of our builds. Put on one zero, their energies agreed within 0.13 meV per atom in nine of ten, but about one magnetic run in fifty ended in another state."}, "notes": ["A learned potential took the relaxation's first steps, and DFT finished it. No distortion of lower symmetry was looked for, except any that an order of spins or orbitals brings, so the crystal may be unstable against one.", "The values with spin–orbit coupling rest on a further run, with no atom moved and the spins started along c. All the others leave it out.", "The hull is built from a list of measured and predicted phases of these elements, in the same method. Most of those were relaxed by a learned potential and then loosely by DFT, which in a few left the potential's cell as it was.", "In our tests the cohesive energies of 22 transition metals missed by 0.4 eV per atom on average, and a compound carries its elements' errors in proportion.", "The states at the Fermi level are averaged over about 0.1 eV.", "A label such as Y1 counts that element's sites, in the structure's order.", "Our list of phases has no other structure of this formula, so none was compared.", "r²SCAN puts grey tin, the reference for Sn, about 0.1 eV per atom too far below white tin, the metal (against the real difference in Mehl et al., arXiv:2010.07168). So a metal's formation energy can be about 0.1 eV too high for each Sn atom, as our fit to measured intermetallics also finds, with a wide scatter. That changes its energy above the hull only where elemental Sn is a competing phase."], "caution": "Some of these results are doubtful; see the notes after them.", "values": {"formation_energy_eV_per_atom": -0.721, "energy_above_hull_meV_per_atom": 47, "cohesive_energy_eV_per_atom": 4.54, "band_gap_eV": 0.0, "states_at_fermi_level_per_eV_per_atom": 0.62, "unenhanced_sommerfeld_coefficient_mJ_per_K2_per_mol_of_atoms": 1.47, "density_g_per_cm3": 5.46, "volume_Å3_per_atom": 27.84, "magnetic_order": "ferromagnetic", "kind_of_order_is_decided_in_this_method": false, "net_moment_μB_per_formula_unit": 0.14, "formation_energy_with_spin_orbit_eV_per_atom": -0.723, "band_gap_with_spin_orbit_eV": 0.0, "states_at_fermi_level_with_spin_orbit_per_eV_per_atom": 0.61, "dimensions_of_bonding": 3, "is_polar": false, "nearest_neighbours_Å": {"Sc–Sn": 3.15, "Y–Y": 3.17, "Y–Sn": 3.18}, "neighbours": {"Y1": "6 Y (2 at 3.17 and 4 at 3.65 Å), 2 Sc at 3.18 Å and 4 Sn at 3.20 Å [cuboctahedron]", "Y2": "5 Sn at 3.18 to 3.29 Å, 2 Sc at 3.65 Å and 2 Y at 3.65 Å", "Sc": "4 Sn at 3.15 Å, 2 Sc at 3.17 Å and 6 Y (2 at 3.18 and 4 at 3.65 Å)", "Sn": "2 Sc at 3.15 Å and 7 Y at 3.18 to 3.29 Å"}, "lowest_mixture_of_other_formulas": [{"formula": "Y5Sn3", "space_group": "P6_3/mcm", "share_of_atoms": 0.667, "formation_energy_eV_per_atom": -0.866, "structure_is_from": "the Materials Project"}, {"formula": "YScSn", "space_group": "I4/mmm", "share_of_atoms": 0.25, "formation_energy_eV_per_atom": -0.762, "structure_is_by_analogy": true}, {"formula": "Sc", "share_of_atoms": 0.083}], "energy_above_that_mixture_meV_per_atom": 47}, "structure": {"cell": {"a": 6.351, "b": 16.607, "c": 6.336}, "sites": [["Y", "4a", 0, 0, 0.25], ["Y", "8j", 0.2508, 0.1734, 0], ["Sc", "4b", 0.5, 0, 0.25], ["Sn", "8j", 0.243, 0.3648, 0]], "relaxed_in": "r²SCAN", "before_relaxation": {"source": "a calculated one from the Alexandria database", "space_group": "Ibam", "cell": {"a": 6.347, "b": 16.626, "c": 6.333}, "sites": [["Y", "4a", 0, 0, 0.25], ["Y", "8j", 0.2489, 0.1735, 0], ["Sc", "4b", 0.5, 0, 0.25], ["Sn", "8j", 0.2418, 0.3643, 0]]}}, "notes_on_the_results": {"notes": ["The formation energy is relative to hcp Y (ferromagnetic in r²SCAN, unlike the real metal; the moments lower that metal by about 40 meV per Y atom), hcp Sc (ferromagnetic in r²SCAN, unlike the real metal; the moments lower that metal by about 40 meV per Sc atom) and grey Sn.", "The magnetic order is undecided, since the lowest states are too close to rank with confidence. DFT often gives a metal weak moments that the real one lacks, so this one's may not be real."]}, "run_times": {"relaxation_and_ground_state": ["The learned potential PET-MAD, first guess at the structure, which DFT may not use (12 atoms): 11 s on 4 vCPUs (AMD EPYC).", "r²SCAN single point, 2 runs (12 atoms): 11 s (120 k-points, light settings) and 25 s (32 k-points, spin-polarised) on 4 vCPUs (AMD EPYC).", "r²SCAN single point, 10 runs: from 10 s (12 atoms, 120 k-points, spin-polarised, light settings) to 2.2 min (24 atoms, 64 k-points, spin-polarised, light settings) on 16 vCPUs (AMD EPYC), summing to 5.6 min.", "r²SCAN relaxation (12 atoms, 120 k-points, spin-polarised, 6 steps): 30 s on 16 vCPUs (AMD EPYC).", "r²SCAN single point with band energies (12 atoms, 256 k-points, bands at 143 k-points, spin-polarised): 43 s on 16 vCPUs (AMD EPYC).", "r²SCAN single point with density of states (12 atoms, 64 k-points, 512-point k-mesh for the density of states, spin-polarised): 25 s on 16 vCPUs (AMD EPYC).", "r²SCAN+SOC single point with density of states (12 atoms, 64 k-points, 512-point k-mesh for the density of states): 72 s on 16 vCPUs (AMD EPYC).", "Together these used 2.3 vCPU-hours."]}}